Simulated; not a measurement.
{"formula": "Na2NiAlO4", "space_group": "P2/m", "property": "refractive index and optical absorption", "method": {"name": "r²SCAN+U by independent particles, moved to HSE06's gap, without excitons, local fields, phonons or spin–orbit coupling", "program": "dft", "known_error": "We have no test on magnets, and in our tests on 54 other crystals with direct gaps over 1.2 eV, it missed the refractive index measured below the gap by 3% on average."}, "notes": ["HSE06 can hold up moments and open a false gap in a compound that is really a metal, as many with one d electron or a mixed valence are.", "The onsets share the error of HSE06's gap. In our tests on 44 magnetic insulators of 3d metals, HSE06 missed the measured gap, mostly an edge of absorption, by 0.7 eV on average, and was usually too wide.", "Coordinates of k are in the reciprocal axes of the conventional cell.", "The remaining notes are on the crystal's structure and ground state.", "In our tests on oxides, the gap in r²SCAN with a U missed measured ones by 0.5 eV on average, and was about as often too wide as too narrow.", "r²SCAN+U can choose the wrong magnetic order, or give one to a crystal that really has none."], "caution": "Some of these results are doubtful; see the notes after them.", "structure": {"cell": {"a": 5.152, "b": 2.839, "c": 5.583, "beta": 109.5}, "sites": [["Na", "1a", 0, 0, 0], ["Na", "1e", 0.5, 0.5, 0], ["Ni", "1f", 0, 0.5, 0.5], ["Al", "1g", 0.5, 0, 0.5], ["O", "2m", 0.2304, 0, 0.6845], ["O", "2n", 0.289, 0.5, 0.299]], "relaxed_in": "r²SCAN+U (U = 2.4 eV on Ni)", "starting_structure": "a calculated one from the Alexandria database"}, "values": {"refractive_index_at_long_wavelengths": 2.13, "electronic_permittivity": 4.55, "refractive_index_at_589_nm": 2.91, "refractive_index_at_589_nm_by_polarisation": {"nearly perpendicular to the ab plane": 1.95, "along b": 2.71, "at 4° from a": 3.78}, "birefringence_at_long_wavelengths": 0.51, "birefringence_at_589_nm": 1.838, "abbe_number": null, "onset_of_direct_absorption_at_1_per_μm_eV": 2.13, "onset_above_band_gap_eV": 0.24, "onset_of_direct_absorption_at_10_per_μm_eV": 2.18, "direct_absorption_at_589_nm_per_μm": 0, "efficiency_of_an_ideal_solar_cell_0.5_μm_thick_by_direct_absorption_percent": 17.2}, "ground_state": {"method": "r²SCAN+U", "program": "dft", "energy_above_hull_meV_per_atom": 25, "magnetic_order": "ferromagnetic", "kind_of_order_is_decided_in_this_method": false}, "notes_on_the_results": {"notes": ["Every transition is moved up by 1.57 eV, which makes the least direct gap 2.13 eV, as in HSE06. The band gap in HSE06 is 1.89 eV, and without phonons nothing is absorbed between the two.", "The transition across r²SCAN+U's least direct gap, at a point near k = (0.5, 0.33, −0.03), is weak: its Kane energy 2|p|²/m is 0.24 eV, as a mean over polarisations. No transition at that point up to 3.0 eV higher has a mean Kane energy of 1 eV. But absorption is strong just above that gap, so the transition across the least direct gap doesn't describe the edge.", "Some polarisation reaches 1 per μm at 2.13 eV, and at 2.27 eV all of them do, a spread of 0.14 eV. The first polarisation lies at 4° from a and the last perpendicular to the ab plane, 83° apart.", "Up to 9 eV, the mean ε₂, smoothed by 0.1 eV, has 6 peaks, of which the lowest in energy and the most prominent are 6.1 at 2.4 eV, 2.1 at 3.6 eV, 3.6 at 5.5 eV and 3.0 at 6.4 eV.", "The mean index doesn't rise from 656 nm to 486, where it is 2.48 and 2.06, so it has no Abbe number.", "Sunlight (AM1.5G) offers 17.3 mA/cm² above the band gap of 1.89 eV, of which a film 500 nm thick on a mirror, with no reflection at its front, absorbs 11.8 by direct transitions. With only the radiative loss of a perfect absorber with that gap, a film's efficiency would be 17.2%. That is as uncertain as the absorption near the edge.", "The shift exceeds the gap that it corrects, so the strength of the absorption near the edge is uncertain. Where that absorption is strong, the index is uncertain too, even at long wavelengths. In a magnet one shift for all transitions is crude, and those within an ion's own shell, which colour many such crystals, are missing.", "The remaining notes are on the crystal's structure and ground state.", "The magnetic order is undecided, since the lowest states are too close to rank with confidence.", "The gap depends on the order: in r²SCAN+U and on the same k-points, another state, with opposed spins and no net moment, has a gap that is 0.12 eV wider."]}, "run_times": {"this_property": ["HSE06 single point with band energies (8 atoms, 96 k-points, bands at 6 k-points, spin-polarised): 17 s on 16 vCPUs (Intel Xeon).", "r²SCAN+U single point with independent-particle optics (8 atoms, 480 k-points, 240-point k-mesh for the optics, 57 bands, k·p interpolation between the k-points, spin-polarised): 58 s on 4 vCPUs (Intel Xeon).", "r²SCAN+U single point with independent-particle optics (8 atoms, 480 k-points, 1 k-point for the optics, 16 empty bands, spin-polarised): 70 s on 4 vCPUs (Intel Xeon).", "Together these used 13 vCPU-minutes."]}}